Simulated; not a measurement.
{"material": "amorphous Si₇₈Al₂₂ oxynitride with 49% N", "family": "silicate glasses and oxynitrides", "design": {"base": "Si", "second": "Al", "second_percent": 22, "third": null, "third_percent": 0, "fourth": null, "fourth_percent": 0, "nitrogen": 49}, "nominal_atomic_percent": {"Al": 8.74, "N": 29.54, "O": 30.75, "Si": 30.98}, "method": "The learned potential PET-MAD-S 1.6 cooled 6 melts of about 98 atoms (starting temperature 4000 to 4400 K) at 88 to 96 K/ps, with its pressure corrected to DFT's, to 45% of their starting temperature, and then to 300 K in a few ps. r²SCAN+rVV10 then relaxed each glass's atoms and volume at 0 K. Springs kept the hot anions from pairing. So fast a quench leaves more disorder than a real glass has, and the composition may really crystallise or unmix. VASP then calculated the cells in r²SCAN+rVV10 at one k-point, without spin. A cell counts as relaxed if no force is over 0.15 eV/Å. A learned potential proposes how the ions follow a strain or a field, and directions in which it slides are pinned. That can leave one cell's modulus a fifth too high. The moduli are Voigt's averages, an upper bound. Neighbours are counted within 1.32 times the cation's usual distance to its three nearest anions, and their means are over the cations. The mean bond length averages each kind of bond's median. The formation energy is from the elements' crystals and molecules, whose runs had their own cutoff and k-meshes, with no correction. The electrons' responses are plain r²SCAN's. The spectrum is of independent electrons on a finer mesh, with the empty bands raised by HSE06's shift. Tauc's line is fitted where α is 30,000 to 200,000 per cm, and no gap is given where it ends well below the cells' lowest transitions. The index is at 633 nm, from ε∞ in a finite field, with that spectrum's dispersion.", "check_against_measurements": {"summary": "Against measurements on dense films and bulk glasses of oxides and oxynitrides, this method's mean error, and its root-mean-square error in a change, were: density 1% low and 5% (45 cases); Young's modulus 18% low and 21% (29 cases); index 1% high and 3% (34 cases); dielectric constant κ 3% low and 37% (76 cases); Tauc gap 13% low and 23% (31 cases, and 1 with no value). Over amorphous materials of all sorts, they were 1% high and 2% for 50 bond lengths, and 1% high and 13% for 53 coordination numbers. No formation energy or thermal conductivity was compared.", "properties": {"density": {"bar": "met", "least_change_taken_as_resolved": "12%"}, "Young's modulus": {"bar": "missed, with an error in a change of 21% (23% among films), against a bar of 11% and 64% for predicting no change", "least_change_taken_as_resolved": "26%"}, "refractive index": {"bar": "missed, with an error in a change of 4.1% among films, against a bar of 3.5% and 19% for predicting no change", "least_change_taken_as_resolved": "7%"}, "dielectric constant κ": {"bar": "missed, with an error in a change of 37% (45% among films), against a bar of 15% and 90% for predicting no change", "least_change_taken_as_resolved": "57%"}, "Tauc gap": {"bar": "missed, with an error in a change of 23%, against a bar of 9% and 39% for predicting no change", "least_change_taken_as_resolved": "26%"}, "mean bond length": {"bar": "missed, with an error in a change of 2.7% among films, against a bar of 2% and 22% for predicting no change", "least_change_taken_as_resolved": "4%"}, "mean coordination number": {"bar": "missed, with an error in a change of 13% (15% among films), against a bar of 10% and 69% for predicting no change", "least_change_taken_as_resolved": "17%"}}}, "density_g_per_cm3": {"mean": 2.826, "standard_error": 0.03, "cells": 6}, "youngs_modulus_gpa": {"mean": 168.093, "standard_error": 4.081, "cells": 6}, "refractive_index": {"mean": 1.798, "standard_error": 0.008, "cells": 4}, "static_dielectric_constant": {"mean": 7.033, "standard_error": 0.116, "cells": 4}, "tauc_gap_ev": {"mean": 5.097, "standard_error": 0.15, "cells": 4}, "mean_coordination": {"mean": 4.047, "standard_error": 0.015, "cells": 6}, "mean_bond_length_angstrom": {"mean": 1.724, "standard_error": 0.002, "cells": 6}, "formation_energy_ev_per_atom": {"mean": -1.983, "standard_error": 0.008, "cells": 6}, "reuss_lower_bound_on_youngs_modulus_gpa": 161.07, "neighbours": {"Al": {"N": {"number": 2.192, "median_distance_angstrom": 1.87}, "O": {"number": 1.962, "median_distance_angstrom": 1.803}}, "N": {"Al": {"number": 0.655, "median_distance_angstrom": 1.87}, "Si": {"number": 2.42, "median_distance_angstrom": 1.725}}, "O": {"Al": {"number": 0.564, "median_distance_angstrom": 1.803}, "Si": {"number": 1.713, "median_distance_angstrom": 1.643}}, "Si": {"N": {"number": 2.313, "median_distance_angstrom": 1.725}, "O": {"number": 1.703, "median_distance_angstrom": 1.643}}}, "spectrum": {"note": "Near and below the gap it includes the defect states that so fast a quench leaves.", "photon_energy_ev": [4.1, 4.6, 5.1, 5.6, 6.1, 6.6, 7.1, 7.6, 8.1], "epsilon_2": [0.0, 0.005, 0.039, 0.136, 0.282, 0.575, 0.923, 1.307, 1.755]}, "notes_on_the_results": {"remarks": ["HSE06's highest filled and lowest empty levels at Γ, which may be a defect's, lie 4.41, 4.73, 4.34, 4.51 eV apart in the cells. It puts the six levels on each side of the gap 0.96 eV further apart, on average, than r²SCAN does.", "Tauc's line is fitted to the cells' mean r²SCAN spectrum of independent electrons, raised by that much, where α is 30,000 to 200,000 cm⁻¹. α first reaches 10,000 cm⁻¹ at 5.40 eV and 100,000 cm⁻¹ at 6.70 eV.", "The cells' own indices are 1.793, 1.778, 1.811, 1.808, and those cells' mean density is 2.850 g/cm³."]}, "run_times": ["melt and quench on the learned potential PET-MAD-S 1.6 (with VASP's single points, to correct its pressure), 6 runs (96 to 101 atoms): 3,061 to 7,042 s each on 4 vCPUs (AMD EPYC, Intel Xeon).", "r²SCAN+rVV10 relaxation in VASP, 6 runs (96 to 101 atoms): 218 to 315 s each on 16 vCPUs (AMD EPYC, Intel Xeon).", "r²SCAN response to a field in VASP, 4 runs (98 to 101 atoms): 784 to 1,192 s each on 16 vCPUs (AMD EPYC).", "r²SCAN+rVV10 force constants in VASP, 4 runs (98 to 101 atoms): 425 to 821 s each on 16 vCPUs (AMD EPYC).", "r²SCAN+rVV10 elastic constants in VASP, 6 runs (96 to 101 atoms): 622 to 815 s each on 16 vCPUs (AMD EPYC, Intel Xeon).", "HSE06 levels in VASP, 4 runs (98 to 101 atoms): 110 to 138 s each on 16 vCPUs (AMD EPYC).", "r²SCAN optical spectrum in VASP, 4 runs (98 to 101 atoms): 463 to 552 s each on 16 vCPUs (AMD EPYC)."]}